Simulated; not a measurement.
{"formula": "K(H2SO4)(HSO4)", "space_group": "P2_1/c", "property": "band gap", "method": {"name": "HSE06, without phonons or spin–orbit coupling, but for the values that name the coupling", "program": "dft"}, "notes": ["Coordinates of k are in the reciprocal axes of the conventional cell."], "values": {"band_gap_eV": 7.73, "gap_type": "indirect, but nearly direct", "valence_top_at": "zone-boundary point k = (0.5, 0, 0)", "conduction_bottom_at": "Γ", "least_direct_gap_eV": 7.75, "least_direct_gap_at": "Γ", "band_gap_with_spin_orbit_eV": 7.73}, "structure": {"cell": {"a": 7.663, "b": 11.45, "c": 8.61, "beta": 112.01}, "sites": [["K", "4e", 0.1435, 0.2485, 0.0546], ["H", "4e", 0.2306, 0.5817, 0.4936], ["H", "4e", 0.2528, 0.62, 0.8496], ["H", "4e", 0.3537, 0.5703, 0.2026], ["S", "4e", 0.065, 0.4995, 0.2627], ["S", "4e", 0.4295, 0.7092, 0.0711], ["O", "4e", 0.0375, 0.6109, 0.755], ["O", "4e", 0.0506, 0.1032, 0.2741], ["O", "4e", 0.1923, 0.5006, 0.4552], ["O", "4e", 0.1914, 0.0074, 0.6698], ["O", "4e", 0.2608, 0.7237, 0.5466], ["O", "4e", 0.3992, 0.2281, 0.8961], ["O", "4e", 0.3932, 0.6318, 0.9154], ["O", "4e", 0.4674, 0.6245, 0.2186]], "relaxed_in": "r²SCAN", "starting_structure": "a calculated one from the Materials Project"}, "ground_state": {"method": "r²SCAN", "program": "dft", "energy_above_hull_meV_per_atom": 0, "band_gap_eV": 6.54, "magnetic_order": "none"}, "notes_on_the_results": {"notes": ["Spin–orbit coupling doesn't change the gap in r²SCAN on this structure, and so is taken not to change HSE06's."], "on_the_method": {"known_error": "In our tests on 19 crystals other than halides to which it gave over 6 eV, HSE06 missed the measured gap, mostly an edge of absorption, by 0.65 eV on average, and was usually too narrow."}}, "run_times": {"this_property": ["HSE06 single point with band energies (56 atoms, 8 k-points, bands at 4 k-points): 38 s on 32 vCPUs (AMD EPYC).", "r²SCAN+SOC single point with band energies (56 atoms, 20 k-points, with a search for the band edges over many further k-points): 55 s on 16 vCPUs (AMD EPYC).", "Together these used 35 vCPU-minutes.", "Of these, the runs added for a study of the band edges with spin–orbit coupling (methods run: r²SCAN+SOC) used 15 vCPU-minutes.", "A calculation may also rest on runs that weren't added for it."]}}